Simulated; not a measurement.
{"formula": "Fe5Co", "space_group": "C2/m", "property": "Bader charges", "method": {"name": "r²SCAN, with Bader's analysis of the density", "program": "our DFT code", "known_error": "In our tests on over 100 crystals, our DFT code's and VASP's mean charges of an element differed by 0.01 e in the median, and by about 0.3 e at most, in perchlorates, where our DFT code's match a calculation with all the electrons."}, "notes": ["Sites are numbered by element in the order of the structure's list, and are given only where an element's atoms differ by 0.05 e or more.", "A Bader charge is not an oxidation state: in a salt it's usually smaller, and in an alloy it also counts how the atoms share the space.", "Our own script averages the atoms' charges, and gives any maximum of the density on a bond between two like atoms of a non-metal or metalloid to those atoms.", "Electrons between the atoms, as in an electride, count as an atom's unless the density has a maximum there.", "The remaining notes are on the crystal's structure and ground state.", "r²SCAN puts the magnetic metals Cr, Fe and Co too low in energy beside many of their compounds, so one that has been made can seem unstable, most of all where that element is among its competing phases.", "r²SCAN can give a metal moments that are too large, or that the real one lacks, and can choose the wrong order."], "structure": {"cell": {"a": 9.03, "b": 2.843, "c": 5.699, "beta": 108.68}, "sites": [["Fe", "2a", 0, 0, 0], ["Fe", "4i", 0.3366, 0, 0.6653], ["Fe", "4i", 0.3347, 0, 0.1704], ["Co", "2c", 0, 0, 0.5]], "relaxed_in": "r²SCAN", "starting_structure": "a calculated one from the Alexandria database"}, "values": {"mean_charges_e": {"Fe": 0.05, "Co": -0.26}, "charges_of_unlike_sites_e": {"Fe1": -0.01, "Fe2": 0.07, "Fe3": 0.07}, "mean_basin_volumes_Å3": {"Fe": 11.5, "Co": 11.9}}, "ground_state": {"method": "r²SCAN", "program": "our DFT code", "energy_above_hull_meV_per_atom": 1, "magnetic_order": "ferromagnetic"}, "run_times": {"this_property": ["Our DFT code, r²SCAN single point with Bader charges (6 atoms, 1,152 k-points, spin-polarised): 42 s on 16 vCPUs (AMD EPYC)."]}}